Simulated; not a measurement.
{"formula": "Ca5Sn3Br16", "space_group": "Cm", "property": "orbital make-up of the electronic states", "method": {"name": "r²SCAN+rVV10, with Löwdin's projections of the states", "program": "our DFT code", "known_error": "In our tests on 61 crystals, our DFT code and VASP agreed within 0.05 eV on a centre and 1 point on a share nine times in ten, but another choice of orbitals often changes a share by 10 to 60% of itself, and typically moves a centre by 0.1 eV, or by 0.3 for an early metal's d and 0.7 for a metal's p."}, "notes": ["Our DFT code projects the states on free atoms' orbitals, made orthogonal by Löwdin's method, and our own script averages over energy, so counts and shares are approximate.", "A shell's centre is the mean energy of the middle 80% of its filled states, over all its element's atoms, and its marks are the means around their 10% and 90% points. Its count includes its share of the bonds, so a formally empty shell has one too.", "Energies are from the valence-band top, and states are counted down to −17 eV. A shell may have gaps between its marks, so its centre is a mean and needn't be a level. Weight in a distant band can pull a mark far out, and the centre too.", "The shares of the highest filled and the lowest empty state are means over any states that are degenerate with them. Those within 0.3 eV can differ, since a flatter band nearby can outweigh that state.", "The rest of the states lies in shells that aren't named, such as most elements' outer s, or in no orbital, as between the atoms. Most metals' empty p shells aren't projected on, so their neighbours' counts and shares take in part of that weight.", "The empty d shell of Ca is projected on for the shares, and not for the counts.", "The d shell of Ca is wide enough to take in part of the neighbours' states, so its weight in the filled states can be too high.", "These states are calculated without spin–orbit coupling, which would split Br 4p and Sn 5p.", "The remaining notes are on the crystal's structure and ground state.", "The gap of a halide in r²SCAN+rVV10 is typically 25 to 35% too narrow, by our tests."], "values": {"filled_shells": {"Sn 5s": {"electrons_per_atom": 2.0, "centre_eV": -4.85, "lower_mark_eV": -6.9, "upper_mark_eV": -0.2}, "Sn 5p": {"electrons_per_atom": 1.4, "centre_eV": null, "lower_mark_eV": null, "upper_mark_eV": -2.4}, "Br 4p": {"electrons_per_atom": 5.6, "centre_eV": -2.29, "lower_mark_eV": -3.4, "upper_mark_eV": -1.3}}, "shares_within_0.3_eV_of_the_valence_band_top_percent": {"Br 4p": 67, "Sn 5s": 29, "Ca 3d": 3, "the rest": 1}, "shares_within_0.3_eV_of_the_conduction_band_bottom_percent": {"Sn 5p": 74, "Br 4p": 12, "Ca 3d": 1, "the rest": 13}, "shares_of_the_highest_filled_state_percent": {"Br 4p": 70, "Sn 5s": 28, "Ca 3d": 1, "the rest": 1}, "shares_of_the_lowest_empty_state_percent": {"Sn 5p": 75, "Br 4p": 10, "Ca 3d": 1, "the rest": 14}}, "structure": {"cell": {"a": 14.787, "b": 8.449, "c": 13.051, "beta": 90.12}, "sites": [["Ca", "2a", 0, 0, 0], ["Ca", "2a", 0.1646, 0, 0.267], ["Ca", "2a", 0.4975, 0, 0.7639], ["Ca", "4b", 0.4153, 0.2484, 0.498], ["Sn", "2a", 0.6629, 0, 0.5001], ["Sn", "4b", 0.2477, 0.2484, -0.0008], ["Br", "2a", 0.1592, 0, 0.8715], ["Br", "2a", 0.3234, 0, 0.1341], ["Br", "2a", 0.3426, 0, 0.6268], ["Br", "2a", 0.4946, 0, 0.3741], ["Br", "2a", 0.6688, 0, 0.8658], ["Br", "2a", 0.8361, 0, 0.6184], ["Br", "2a", 0.8381, 0, 0.1237], ["Br", "2a", 0.9969, 0, 0.3793], ["Br", "4b", 0.0738, 0.2602, 0.6286], ["Br", "4b", 0.0854, 0.2349, 0.1306], ["Br", "4b", 0.2543, 0.2509, 0.3741], ["Br", "4b", 0.4186, 0.2559, 0.8769]], "relaxed_in": "r²SCAN+rVV10", "starting_structure": "a calculated one from the Alexandria database"}, "ground_state": {"method": "r²SCAN+rVV10", "program": "our DFT code", "energy_above_hull_meV_per_atom": 26, "magnetic_order": "none"}, "notes_on_the_results": {"notes": ["Part of Sn 5p lies far down, among the s bands, which pull its lower mark down to −14.3 eV, and can pull its centre too, which comes out at −4.27 eV, so neither is given as a value."]}, "run_times": {"this_property": ["Our DFT code, r²SCAN+rVV10 single point with density of states, 2 runs (24 atoms, 48 k-points, 320-point k-mesh for the density of states): 3.5 to 3.7 min each on 16 vCPUs (Intel Xeon).", "Of these, the runs added for the analysis of the shells (methods run: r²SCAN+rVV10) used 59 vCPU-minutes.", "Of these, the runs added for the analysis of the band edges (methods run: r²SCAN+rVV10) used 57 vCPU-minutes.", "A calculation may also rest on runs that weren't added for it."]}}